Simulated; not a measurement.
{"formula": "FeTaTe2", "space_group": "P2_1/c", "property": "magnetic ground state among collinear orders", "method": {"name": "r²SCAN+rVV10", "program": "dft", "known_error": "On metals of V to Ni other than oxides and halides in our tests, it told rightly whether a magnet has a net moment or is an antiferromagnet in 82 of 96, made strong magnets' net moments 14% too large on average, and gave moments to 13 of 22 that have no magnetic order. Its competing phases and elements may have used any of our builds. Put on one zero, their energies agreed within 0.13 meV per atom in nine of ten, but about one magnetic run in fifty ended in another state."}, "notes": ["The moments are spins alone, and a site's is that within a sphere whose radius is about 0.4 of its atom's shortest bond.", "The values with spin–orbit coupling rest on a further run, with no atom moved and the spins started along c. All the others leave it out.", "The polarisation is averaged over about 0.1 eV.", "Moments that are too large can reverse the polarisation's sign, as they do in iron.", "In our tests, without rVV10, r²SCAN made most magnetic metals' net moments too large, a few by over half. A weak moment can be several times too large, and even a large one may not be real.", "r²SCAN puts the magnetic metals Cr, Fe and Co too low in energy beside many of their compounds, so this crystal's energy above the hull may be too high."], "caution": "Some of these results are doubtful; see the notes after them.", "values": {"magnetic_order": "ferromagnetic", "kind_of_order_is_decided_in_this_method": false, "net_moment_μB_per_formula_unit": 2.0, "magnetisation_T": 0.25, "site_moments_μB": {"Fe": 2.37, "Ta": -0.23}, "spin_polarisation_at_fermi_level_percent": 50, "with_spin_orbit": {"sizes_of_spin_moments_μB": {"Fe": 2.37, "Ta": 0.23}, "net_spin_moment_μB_per_formula_unit": 2.0}, "without_it_on_the_same_k_points": {"sizes_of_spin_moments_μB": {"Fe": 2.37, "Ta": 0.23}, "net_spin_moment_μB_per_formula_unit": 2.0}, "list_of_orders": [{"order": "parallel spins", "energy_meV_per_magnetic_atom": 0}, {"order": "spins opposed in none of the Fe–Fe pairs at 2.36 Å, none at 4.24 Å, all at 6.71 Å and all at 7.27 Å", "energy_meV_per_magnetic_atom": 1.8}, {"order": "spins opposed in none of the Fe–Fe pairs at 2.36 Å, half at 4.24 Å, half at 6.71 Å and all at 7.27 Å", "energy_meV_per_magnetic_atom": 27}, {"order": "spins opposed in none of the Fe–Fe pairs at 2.36 Å, half at 4.24 Å, half at 6.71 Å and none at 7.27 Å", "energy_meV_per_magnetic_atom": 32}, {"order": "spins opposed in all of the Fe–Fe pairs at 2.36 Å, none at 4.24 Å, all at 6.71 Å and all at 7.27 Å", "energy_meV_per_magnetic_atom": 214}]}, "structure": {"cell": {"a": 8.267, "b": 6.319, "c": 8.023, "beta": 116.02}, "sites": [["Fe", "4e", 0.1021, 0.1421, 0.059], ["Ta", "4e", 0.0208, 0.528, 0.8225], ["Te", "4e", 0.232, 0.75, 0.6495], ["Te", "4e", 0.3072, 0.24, 0.9016]], "relaxed_in": "r²SCAN+rVV10", "starting_structure": "a calculated one from the Alexandria database"}, "ground_state": {"method": "r²SCAN+rVV10", "program": "dft", "energy_above_hull_meV_per_atom": 48}, "notes_on_the_results": {"notes": ["By their coarse meshes of k-points, the list's energies can be several meV off.", "The magnetic order is undecided, since the lowest states are too close to rank with confidence. One of them has opposed spins and no net moment, and the values are for another.", "This is the lowest state found from 21 collinear starts. The list's distances and energies, per Fe, are from rougher runs with fewer k-points, on the structure relaxed from parallel spins. With the two compared states relaxed and with the full k-points, the best other state (spins opposed in none of the pairs at 2.36 Å, all at 4.24 Å, all at 6.71 Å and none at 7.27 Å) lies 0.8 meV per Fe higher. The list leaves out further states, from +37 up."]}}